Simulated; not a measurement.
{"formula": "LiLu(CO3)2", "space_group": "R-3", "property": "band gap", "method": {"name": "HSE06, without phonons or spin–orbit coupling, but for the values that name the coupling", "program": "dft"}, "notes": ["Coordinates of k are in the reciprocal axes of the conventional cell."], "caution": "The crystal's structure or ground state is in some doubt; see the notes after the results.", "values": {"band_gap_eV": 6.57, "gap_type": "indirect", "valence_top_at": "zone-boundary point k = (0.5, 0, 0.5)", "conduction_bottom_at": "zone-boundary point k = (0, 0, 1.5)", "least_direct_gap_eV": 7.1, "least_direct_gap_at": "zone-boundary point k = (0, 0.5, 1)", "band_gap_with_spin_orbit_eV": 6.55}, "structure": {"cell": {"a": 4.797, "c": 15.614}, "sites": [["Li", "3a", 0, 0, 0], ["Lu", "3b", 0, 0, 0.5], ["C", "6c", 0, 0, 0.2515], ["O", "18f", -0.0081, 0.2638, 0.2508]], "relaxed_in": "r²SCAN", "starting_structure": "a calculated one, made by putting other elements into a structure from the Materials Project or the Crystallography Open Database and relaxing it with the learned potential PET-OMat"}, "ground_state": {"method": "r²SCAN", "program": "dft", "energy_above_hull_meV_per_atom": 0, "band_gap_eV": 5.21, "magnetic_order": "none"}, "notes_on_the_results": {"notes": ["The gap with spin–orbit coupling is HSE06's, less the 0.02 eV that the coupling takes from the gap in r²SCAN on this structure.", "The remaining notes are on the crystal's structure and ground state.", "Learned potentials relaxed some other structures of this formula and put them higher, and DFT didn't calculate them, so one may still be lower."], "on_the_method": {"known_error": "In our tests on 19 crystals other than halides to which it gave over 6 eV, HSE06 missed the measured gap, mostly an edge of absorption, by 0.65 eV on average, and was usually too narrow."}}, "run_times": {"this_property": ["HSE06 single point with band energies (10 atoms, 4×4×4 k-mesh, bands at 2 k-points): 6 s on 16 vCPUs (AMD EPYC).", "r²SCAN+SOC single point with band energies (10 atoms, 98 k-points, with a search for the band edges over many further k-points): 4 s on 16 vCPUs (AMD EPYC).", "Together these used 2.7 vCPU-minutes.", "Of these, the runs added for a study of the band edges with spin–orbit coupling (methods run: r²SCAN+SOC) used 64 vCPU-seconds.", "A calculation may also rest on runs that weren't added for it."]}}